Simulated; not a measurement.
{"molecule": "SiBr(OMe)2", "what": "The cross section and rate for the ionisation of bromodimethoxosilicon by electrons, with its polarisability, in the gas", "formula": "C2H6BrO2Si", "ligands": {"OMe": "methoxo"}, "about": "Each species is calculated as one molecule in vacuum, in its lowest form found. Molecules are chosen to fill series, and some have never been made.", "series": ["The ions of Si(OMe)2X, in the gas", "The ions of SiBrX2, in the gas", "The ions of SiBr₃₋ₙ(OMe)ₙ, in the gas", "The ions of SiBr(OMe)ₙ, in the gas"], "method": {"structure": "The lowest form found of the neutral, a doublet, from starts that the learned potential OrbMol-v2 proposed. It was relaxed in ωB97X-D3(BJ), in PySCF.", "cross_section": "The binary-encounter-Bethe (BEB) model of Kim and Rudd (Phys. Rev. A 50, 3954), a formula with no fitted constant, on the binding and kinetic energies of Hartree–Fock orbitals from PySCF 2.15.1. Those are in def2-TZVP. The level with the largest share (94%) of the orbital that ωB97X-D3(BJ)'s ion lacks is moved to ωB97M-V's vertical ionisation energy, as is any that lies above that, and the others keep Hartree–Fock's energies, which are often too deep. The rates depend strongly on those levels, so they're rougher than the peak. It's the total over all the ions that a collision gives, but leaves out excitation followed by autoionisation. Orbitals of like energies are listed together. Atoms beyond Ne have that basis uncontracted, and SBKJC core potentials, after Huo and Kim (Chem. Phys. Lett. 319, 576). Ionisation from those cores is left out.", "on_G₀W₀'s_levels": "The same sum, on ωB97X-D3(BJ)'s orbitals in that basis, with their binding energies from PySCF's G₀W₀ (density-fitted, by analytic continuation), and with no level moved. Each estimates a band of the photoelectron spectrum, without spin–orbit coupling, though beyond about 20 eV a real band often breaks up into satellites. Levels that DFT puts deeper than 40 eV only keep DFT's energies, and are marked so. A level's make-up is Löwdin's, in the free atoms' orbitals. Each spin has levels of its own, which only roughly stand for the ion's multiplets.", "dipole_and_polarisability": "ωB97M-V without its VV10 term, in PySCF, with all electrons in x2c-TZVPPall and diffuse functions. The polarisability is the electronic part alone, from the dipole in small static fields."}, "checks_against_measurements": ["On 13 measured peak cross sections of main-group molecules (etchants, CO2 and halides of Si, Ga, Ge and Sn), BEB on Hartree–Fock's levels is off by a mean of 1.54 Å² (20.6%), and it misses the limits that were set beforehand (20% in values, 50% in their differences, and 85% of those with the right sign). Its mean signed error is -9.8%, and its largest is 3.71 Å². Its differences between related molecules are 38% off, and 10 of the 11 that are clearly not zero have the right sign. On those 13, BEB on G₀W₀'s levels is off by 22.7%, and misses the limits too. On 7 more (alcohols, oxides of nitrogen and C2H2), which are too few to judge, the two are off by 12.5% and 20.6%, or 16.1% and 19.5% with a rough value for SiMe4.", "The rates, and the cross sections away from the peak, aren't checked.", "On 240 measured photoelectron bands up to 20 eV, of 50 small closed-shell molecules with no metal (matched in order), G₀W₀ is off by a mean of 0.24 eV (1.6%) and at most 1.0 eV, which passes the limit of 3% that was set beforehand. On 58 measured first bands of closed shells, many with heavy atoms, G₀W₀ is off by a mean of 0.15 eV (1.3%) and at most 0.5 eV, which passes the limit of 3% that was set beforehand. Radicals' aren't checked.", "On 16 measured polarisabilities (of hydrides, halides, three metallocenes and OsO4), ωB97M-V is off by a mean of 0.31 Å³ (3.6%), which passes the limit of 6% that was set beforehand, as do its trends. It had no case like this one, so this counts as unchecked."], "vertical_ionisation_energy_eV": {"ωB97M-V": 7.97, "PBE0-D3(BJ)": 8.1, "r²SCAN-D4": 8.04, "B2GP-PLYP-D3(BJ)": 8.0, "CCSD(T)": 8.02}, "Hartree–Fock_orbitals_[binding_eV,kinetic_eV,electrons]": [[9.3, 26.1, 1, "moved to the ionisation energy"], [11.4, 19.4, 3], [11.6, 22.2, 1], [12.6, 38.4, 1], [12.6, 53.1, 1], [12.8, 52.4, 1], [13.1, 41.8, 1], [13.4, 46.5, 3], [13.9, 37.6, 1], [14.7, 27.2, 1], [15.3, 23.3, 1], [16.5, 48.4, 2], [17.4, 35.6, 3], [17.4, 39.6, 2], [17.8, 37.0, 1], [18.3, 42.0, 2], [19.5, 40.9, 1], [20.0, 39.0, 1], [25.3, 42.7, 2], [26.0, 40.0, 2], [28.0, 13.2, 2], [37.0, 69.5, 3], [37.6, 67.8, 1], [307.1, 436.0, 4], [559.6, 794.4, 4]], "BEB_cross_section_Å²": {"8 eV": 0.0037, "10 eV": 0.267, "12 eV": 0.632, "15 eV": 2.07, "20 eV": 5.07, "30 eV": 9.76, "50 eV": 13.8, "70 eV": 14.7, "100 eV": 14.4, "200 eV": 11.5, "500 eV": 6.8, "1000 eV": 4.13}, "its_peak": {"eV": 76, "Å²": 14.7}, "BEB_rate_coefficient_for_Maxwellian_electrons_m³_per_s": {"kT = 2 eV": {"value": 4.3e-16, "with_the_methods'_highest_and_lowest_ionisation_energies": [4.1e-16, 4.3e-16]}, "kT = 3 eV": {"value": 3e-15, "with_the_methods'_highest_and_lowest_ionisation_energies": [3e-15, 3e-15]}, "kT = 5 eV": {"value": 1.9e-14, "with_the_methods'_highest_and_lowest_ionisation_energies": [1.9e-14, 1.9e-14]}, "kT = 10 eV": {"value": 9.9e-14, "with_the_methods'_highest_and_lowest_ionisation_energies": [9.8e-14, 9.9e-14]}}, "on_G₀W₀'s_levels": {"G₀W₀_levels_[binding_eV,kinetic_eV,electrons,make-up]": [[8.4, 29.0, 1, "29% Si 3p, 25% Si 3s"], [10.9, 24.7, 4, "84% Br 4p"], [11.4, 54.1, 2, "68% O 2p"], [11.7, 43.2, 1, "47% O 2p, 31% Br 4p"], [12.0, 43.5, 1, "47% O 2p, 27% Br 4p"], [12.3, 50.0, 2, "52% O 2p"], [12.4, 41.4, 1, "45% O 2p"], [12.8, 37.2, 1, "34% O 2p"], [13.9, 24.3, 1, "38% Br 4p, 20% C 2p"], [14.3, 23.2, 1, "35% Br 4p, 22% C 2p"], [15.4, 47.5, 2, "43% O 2p, 36% C 2p"], [16.1, 34.5, 5, "42% C 2p, 29% O 2p"], [16.2, 38.7, 1, "39% O 2p, 32% C 2p"], [16.8, 42.0, 2, "44% O 2p, 32% C 2p"], [18.1, 39.9, 2, "39% O 2p, 22% C 2p"], [22.7, 44.8, 2, "39% C 2s, 32% H 1s"], [23.3, 41.2, 2, "37% C 2s, 26% H 1s"], [24.0, 13.6, 2, "85% Br 4s"], [31.4, 69.7, 3, "66% O 2s"], [32.0, 67.5, 1, "65% O 2s"], [281.1, 435.6, 4, "99% C 1s", "DFT's"], [523.3, 793.8, 4, "100% O 1s", "DFT's"]], "BEB_cross_section_Å²": {"10 eV": 0.179, "12 eV": 0.719, "15 eV": 2.55, "20 eV": 6.11, "30 eV": 11.3, "50 eV": 15.6, "70 eV": 16.5, "100 eV": 16.1, "200 eV": 12.8, "500 eV": 7.49, "1000 eV": 4.54}, "its_peak": {"eV": 74, "Å²": 16.5}, "BEB_rate_coefficient_for_Maxwellian_electrons_m³_per_s": {"kT = 2 eV": 4.5e-16, "kT = 3 eV": 3.5e-15, "kT = 5 eV": 2.2e-14, "kT = 10 eV": 1.1e-13}, "agreement": "Its first level, at 8.37 eV, is 5% above ωB97M-V's vertical ionisation energy without its spin–orbit shift. Its peak is 12% above that on Hartree–Fock's levels, and its rate at kT = 3 eV is 15% above theirs."}, "in_ωB97M-V": {"dipole_moment_D": 0.73, "mean_polarisability_Å³": 12.5}, "atoms_in_ωB97X-D3(BJ)_Å": "Si 0.000 0.000 0.000; Br -0.278 2.154 -0.588; C 0.348 -0.832 -2.563; O 0.747 -0.811 -1.198; H 0.294 0.184 -2.966; H -0.625 -1.318 -2.679; H 1.098 -1.399 -3.115; C 0.896 0.630 2.487; O 1.010 -0.102 1.273; H 0.876 1.706 2.290; H 1.767 0.391 3.097; H -0.010 0.348 3.031", "run_times": ["ωB97X-D3(BJ) relaxations of a neutral species, with its vibrations, and its single points in four functionals and with spin–orbit coupling, and its ions at that structure, its Hartree–Fock orbitals and its dipole in small fields, in PySCF (12 atoms): 1,267 s on 8 vCPUs (AMD EPYC).", "ωB97X-D3(BJ) single points of a neutral and its cation, with the neutral's Hartree–Fock orbitals and G0W0 levels, in PySCF (12 atoms): 172 s on 4 vCPUs (Intel Xeon)."]}